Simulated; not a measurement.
{"series": "O in place of the X (X is the site's own atom), at the dangling bond that H174 leaves in a stack of Si₃N₄ on the polar faces of Al₀.₂₅Ga₀.₇₅N, and in stacks of the same bonding, by the channel's share of Al", "what_changes": "the channel's share of Al", "about": "These values are gathered from the members' own records, and the series may have further members that aren't given here. A pair of members is compared in the methods that have both. The methods disagree on it if two put it in opposite orders, each by more than any stated margin, and it's otherwise too close to tell if one is within that margin. Signs are counted likewise. A percentage is null where the mean size is within the margin. Agreement between methods doesn't show that they're right.", "quantities": [{"quantity": "the energy that passivation takes up, in eV, with atoms exchanged with their elements and the Fermi level at mid-gap in the material that each member names", "methods_and_checks": [{"for": ["0%: a dangling bond on N, backed by three Ga, with GaN"], "about": "Plane-wave PAW DFT, with waves that fade out about a cutoff of 510 eV and end at 561, the one k-point (¼, ¼, ¼) and 0.01 eV of Gaussian smearing. The meta-GGA r²SCAN and the screened hybrid HSE06 each relaxed all the atoms, at a fixed lattice. The learned potential PET-MAD proposed the forms. Each defect is in its lowest held charge, and a group such as OH is whole unless a note says otherwise. A layer's band edges are calculated apart, in the same functional on a k-mesh, and lined up by the potential at its inner atoms. They are the bulk material's, and lack a thin layer's confinement, though a monolayer's are those of the lone sheet. A crystal's have r²SCAN's shift from spin–orbit coupling, which nothing else has, and a glass's lie in the tails of its bands. Against 10 measured activation energies of H₂'s reaction with dangling bonds and of the H's loss, with zero-point terms, HSE06 was 0.35 eV off on average (16% of their size). That missed our marks, but beat predicting no change between like cases. The others' mean misses were: HISS 0.36 eV (17%), r²SCAN 0.39 eV (18%). At the Si and Ge of a channel, its barriers counted from H₂ in the gas were on average 0.33 eV too low (21%), and its energies to free an H atom 0.48 eV too high (18%). Some of the measured barriers count from H₂ dissolved in the oxide, which could move that first error by 0.1 eV (6%) either way. Those are all in Si, SiGe, SiC or SiO₂, and no other material's, passivant's or step's energy was checked. r²SCAN's anharmonic X–H stretches were on average 2.6% from 12 measured ones, some of them on free surfaces. That failed our check, as it did no better between like cases than predicting no change. Against 10 measured levels of dangling bonds at Si and SiC under SiO₂, HSE06 was 0.58 eV off on average (28% of the gap). That failed our check, as it did no better between like cases than predicting no change. On Si its +1/0 levels were on average 0.31 eV too low (28%), and its 0/−1 levels 0.13 eV too high (12%). On SiC those of a C adatom over a second-layer C, which may not be the measured centre, were 2.01 eV too high (62%). On the hollow site, which was tried afterwards, its +1/0 level was 0.43 eV too low (13%), and its 0/−1 level 0.92 eV too high (28%). Against 46 measured levels of main-group defects in bulk crystals, placed in the middle of such stacks' channels, HSE06 gave a value for 43, and was 0.13 eV off on average (7% of the gap). That missed our marks, but beat predicting no change between like cases. Against 24 measured levels of transition metals placed likewise, HSE06 was 0.18 eV off on average (13% of the gap). That passed our check. Against 9 measured levels in insulators, which are less surely assigned, HSE06 gave a value for 7, and was 0.54 eV off on average (8% of the insulator's calculated gap), mostly too low. That missed our marks, but beat predicting no change between like cases. Against 36 measured valence offsets at insulators, HSE06 was 0.73 eV off on average (36% of their size), mostly too low. That missed our marks, but beat predicting no change between like cases. HSE06's isotropic hyperfine couplings were a median of 22% from 9 measured ones. That missed our marks, but beat predicting no change between like cases. For Si₃N₄ on the polar faces of GaN, the HSE06 barrier for holes from amorphous Si₃N₄ into GaN, at its (0001) face, is 0.10 eV (23%) over the median of 4 laboratories' measurements, which span 1.6 eV. For Si₃N₄ on the polar faces of GaN, the HSE06 barrier for holes from GaN into amorphous Si₃N₄, at its (000-1) face, is 0.51 eV (11% of the latter layer's calculated gap) under the median of 2 laboratories' measurements. At the nitride's K centre (a dangling bond on Si with three N behind it), HSE06 had the neutral's spin on that Si, as measured, at 6 of 6 sites, and the measured negative U at 2 of 6 sites (with no value at 1). The mean of its two levels was 1.22 eV too low (27% of the gap). This is no independent check. "}, {"for": ["25%: a dangling bond on N, backed by three Ga, with Al₀.₂₅Ga₀.₇₅N"], "about": "Plane-wave PAW DFT, with waves that fade out about a cutoff of 510 eV and end at 561, the one k-point (¼, ¼, ¼) and 0.01 eV of Gaussian smearing. The meta-GGA r²SCAN and the screened hybrid HSE06 each relaxed all the atoms, at a fixed lattice. The learned potential PET-MAD proposed the forms. Each defect is in its lowest held charge, and a group such as OH is whole unless a note says otherwise. A layer's band edges are calculated apart, in the same functional on a k-mesh, and lined up by the potential at its inner atoms. They are the bulk material's, and lack a thin layer's confinement, though a monolayer's are those of the lone sheet. A crystal's have r²SCAN's shift from spin–orbit coupling, which nothing else has, and a glass's lie in the tails of its bands. Against 10 measured activation energies of H₂'s reaction with dangling bonds and of the H's loss, with zero-point terms, HSE06 was 0.35 eV off on average (16% of their size). That missed our marks, but beat predicting no change between like cases. The others' mean misses were: HISS 0.36 eV (17%), r²SCAN 0.39 eV (18%). At the Si and Ge of a channel, its barriers counted from H₂ in the gas were on average 0.33 eV too low (21%), and its energies to free an H atom 0.48 eV too high (18%). Some of the measured barriers count from H₂ dissolved in the oxide, which could move that first error by 0.1 eV (6%) either way. Those are all in Si, SiGe, SiC or SiO₂, and no other material's, passivant's or step's energy was checked. r²SCAN's anharmonic X–H stretches were on average 2.6% from 12 measured ones, some of them on free surfaces. That failed our check, as it did no better between like cases than predicting no change. Against 10 measured levels of dangling bonds at Si and SiC under SiO₂, HSE06 was 0.58 eV off on average (28% of the gap). That failed our check, as it did no better between like cases than predicting no change. On Si its +1/0 levels were on average 0.31 eV too low (28%), and its 0/−1 levels 0.13 eV too high (12%). On SiC those of a C adatom over a second-layer C, which may not be the measured centre, were 2.01 eV too high (62%). On the hollow site, which was tried afterwards, its +1/0 level was 0.43 eV too low (13%), and its 0/−1 level 0.92 eV too high (28%). Against 46 measured levels of main-group defects in bulk crystals, placed in the middle of such stacks' channels, HSE06 gave a value for 43, and was 0.13 eV off on average (7% of the gap). That missed our marks, but beat predicting no change between like cases. Against 24 measured levels of transition metals placed likewise, HSE06 was 0.18 eV off on average (13% of the gap). That passed our check. Against 9 measured levels in insulators, which are less surely assigned, HSE06 gave a value for 7, and was 0.54 eV off on average (8% of the insulator's calculated gap), mostly too low. That missed our marks, but beat predicting no change between like cases. Against 36 measured valence offsets at insulators, HSE06 was 0.73 eV off on average (36% of their size), mostly too low. That missed our marks, but beat predicting no change between like cases. HSE06's isotropic hyperfine couplings were a median of 22% from 9 measured ones. That missed our marks, but beat predicting no change between like cases. For Si₃N₄ on the polar faces of Al₀.₂₅Ga₀.₇₅N, the HSE06 barrier for holes from Al₀.₂₅Ga₀.₇₅N into amorphous Si₃N₄, at its (0001) face, is 0.83 eV (19% of the latter layer's calculated gap) under one laboratory's measurement. For Si₃N₄ on the polar faces of Al₀.₂₅Ga₀.₇₅N, the HSE06 barrier for electrons from Al₀.₂₅Ga₀.₇₅N into amorphous Si₃N₄, at its (0001) face, is 0.70 eV (94%) over one laboratory's measurement. At the nitride's K centre (a dangling bond on Si with three N behind it), HSE06 had the neutral's spin on that Si, as measured, at 6 of 6 sites, and the measured negative U at 2 of 6 sites (with no value at 1). The mean of its two levels was 1.22 eV too low (27% of the gap). This is no independent check. "}], "members": [{"member": "0%: a dangling bond on N, backed by three Ga, with GaN", "note": "At mid-gap HSE06 has the charge −1 when bare, and 0 with the passivant.", "HSE06": -4.07, "HISS": -4.14, "r²SCAN": -3.91}, {"member": "25%: a dangling bond on N, backed by three Ga, with Al₀.₂₅Ga₀.₇₅N", "note": "At mid-gap HSE06 has the charge −1 when bare, and 0 with the passivant.", "HSE06": -4.0, "HISS": -4.08, "r²SCAN": -3.83}], "agreement": {"margin": 0.05, "all methods": {"on_each_member's_sign": {"agree": 2, "disagree": 0}, "on_each_pair's_order": {"agree": 1, "disagree": 0}}, "HISS against HSE06": {"on_each_member's_sign": {"agree": 2, "disagree": 0}, "on_each_pair's_order": {"agree": 1, "disagree": 0}, "mean_difference": -0.075, "mean_absolute_difference_as_percent_of_the_mean_size": 1.9, "mean_absolute_difference_in_changes_between_members_as_percent_of_their_mean_size": 14.3}, "r²SCAN against HSE06": {"on_each_member's_sign": {"agree": 2, "disagree": 0}, "on_each_pair's_order": {"agree": 1, "disagree": 0}, "mean_difference": 0.165, "mean_absolute_difference_as_percent_of_the_mean_size": 4.1, "mean_absolute_difference_in_changes_between_members_as_percent_of_their_mean_size": 14.3}}}]}